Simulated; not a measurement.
{"formula": "Mg6Al7", "space_group": "R-3m", "property": "Bader charges", "method": {"name": "r²SCAN, with Bader's analysis of the density", "program": "our DFT code", "known_error": "In our tests on over 100 crystals, our DFT code's and VASP's mean charges of an element differed by 0.01 e in the median, and by about 0.3 e at most, in perchlorates, where our DFT code's match a calculation with all the electrons."}, "notes": ["Sites are numbered by element in the order of the structure's list, and are given only where an element's atoms differ by 0.05 e or more.", "A Bader charge is not an oxidation state: in a salt it's usually smaller, and in an alloy it also counts how the atoms share the space.", "Our own script averages the atoms' charges, and gives any maximum of the density on a bond between two like atoms of a non-metal or metalloid to those atoms.", "Electrons between the atoms, as in an electride, count as an atom's unless the density has a maximum there."], "structure": {"cell": {"a": 5.403, "c": 29.415}, "sites": [["Mg", "6c", 0, 0, 0.1656], ["Mg", "6c", 0, 0, 0.3488], ["Mg", "6c", 0, 0, 0.4515], ["Al", "3a", 0, 0, 0], ["Al", "18h", 0.1653, 0.8347, 0.7424]], "relaxed_in": "r²SCAN", "starting_structure": "a calculated one from the Alexandria database"}, "values": {"mean_charges_e": {"Mg": 1.34, "Al": -1.1}, "charges_of_unlike_sites_e": {"Mg1": 1.26, "Mg2": 1.52, "Mg3": 1.24, "Al1": -0.95, "Al2": -1.12}, "mean_basin_volumes_Å3": {"Mg": 8.9, "Al": 27.3}, "electrons_outside_the_atoms_per_formula_unit": 0.35}, "ground_state": {"method": "r²SCAN", "program": "our DFT code", "energy_above_hull_meV_per_atom": 4, "magnetic_order": "none"}, "notes_on_the_results": {"notes": ["The density has maxima away from the nuclei, whose 0.35 electrons per formula unit belong to no atom."]}, "run_times": {"this_property": ["Our DFT code, r²SCAN single point with Bader charges (13 atoms, 400 k-points): 23 s on 4 vCPUs (AMD EPYC)."]}}